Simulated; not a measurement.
{"formula": "PdPt2Cu", "space_group": "Imma", "property": "relaxed structure and formation energy", "method": {"name": "r²SCAN", "program": "dft", "known_error": "On alloys and other crystals with few anions or none in our tests, it missed measured formation enthalpies by 0.05 eV per atom and volumes by 1.5% on average. Its competing phases and elements may have used any of our builds. Put on one zero, their energies agreed within 0.13 meV per atom in nine of ten, but about one magnetic run in fifty ended in another state."}, "notes": ["A learned potential took the relaxation's first steps, and DFT finished it. No distortion of lower symmetry was looked for, except any that an order of spins or orbitals brings, so the crystal may be unstable against one.", "The values with spin–orbit coupling rest on a further run, with no atom moved. All the others leave it out.", "The hull is built from a list of measured and predicted phases of these elements, in the same method. Most of those were relaxed by a learned potential and then loosely by DFT, which in a few left the potential's cell as it was.", "In our tests the cohesive energies of 22 transition metals missed by 0.4 eV per atom on average, and a compound carries its elements' errors in proportion.", "The states at the Fermi level are averaged over about 0.1 eV.", "A label such as Pt1 counts that element's sites, in the structure's order.", "The formation energy is relative to fcc Pd (ferromagnetic in r²SCAN, unlike the real metal; the moments lower that metal by about 10 meV per Pd atom), fcc Pt and fcc Cu."], "values": {"formation_energy_eV_per_atom": -0.122, "energy_above_hull_meV_per_atom": 0, "cohesive_energy_eV_per_atom": 4.96, "band_gap_eV": 0.0, "states_at_fermi_level_per_eV_per_atom": 0.86, "unenhanced_sommerfeld_coefficient_mJ_per_K2_per_mol_of_atoms": 2.03, "density_g_per_cm3": 16.2, "volume_Å3_per_atom": 14.36, "magnetic_order": "none", "formation_energy_with_spin_orbit_eV_per_atom": -0.121, "band_gap_with_spin_orbit_eV": 0.0, "states_at_fermi_level_with_spin_orbit_per_eV_per_atom": 0.86, "dimensions_of_bonding": 3, "is_polar": false, "nearest_neighbours_Å": {"Pd–Pt": 2.71, "Pt–Cu": 2.71}, "neighbours": {"Pd": "8 Pt (2 at 2.71 and 6 at 2.73 Å) and 4 Cu at 2.73 Å [cuboctahedron]", "Pt1": "4 Pd (2 at 2.71 and 2 at 2.73 Å), 4 Pt at 2.73 Å and 4 Cu at 2.73 Å [cuboctahedron]", "Pt2": "2 Cu at 2.71 Å, 4 Pd at 2.73 Å and 6 Pt at 2.73 Å [cuboctahedron]", "Cu": "6 Pt (2 at 2.71 and 4 at 2.73 Å), 4 Pd at 2.73 Å and 2 Cu at 2.73 Å [cuboctahedron]"}, "shortest_distances_of_other_pairs_Å": {"Pd–Pd": 3.85}, "lowest_mixture_of_other_formulas": [{"formula": "Pt3Cu", "space_group": "Cmmm", "share_of_atoms": 0.5, "formation_energy_eV_per_atom": -0.141, "structure_is_from": "Alexandria"}, {"formula": "Pd2PtCu", "space_group": "Cmmm", "share_of_atoms": 0.5, "formation_energy_eV_per_atom": -0.102, "structure_is_from": "Alexandria"}], "energy_above_that_mixture_meV_per_atom": -1}, "structure": {"cell": {"a": 5.469, "b": 7.745, "c": 5.424}, "sites": [["Pd", "4a", 0, 0, 0], ["Pt", "4b", 0, 0, 0.5], ["Pt", "4c", 0.25, 0.25, 0.25], ["Cu", "4d", 0.25, 0.25, 0.75]], "relaxed_in": "r²SCAN", "before_relaxation": {"source": "a guess, made by putting other elements into another crystal's structure, and relaxing or resizing it with learned potentials", "space_group": "Imma", "cell": {"a": 5.47, "b": 7.663, "c": 5.481}, "sites": [["Pd", "4a", 0, 0, 0], ["Pt", "4b", 0, 0, 0.5], ["Pt", "4c", 0.25, 0.25, 0.25], ["Cu", "4d", 0.25, 0.25, 0.75]]}}, "notes_on_the_results": {"notes": ["Another structure of this formula, one from Alexandria in space group R-3m, lies 10 meV per atom above the crystal.", "The relaxed crystal is itself among the listed phases, one built by analogy with a form of LiPdPt₂.", "No lower state came from starting with parallel or opposed spins."]}, "run_times": {"relaxation_and_ground_state": ["The learned potential PET-MAD, first guess at the structure, which DFT may not use (8 atoms): 8 s on 4 vCPUs (AMD EPYC).", "r²SCAN single point, 7 runs (8 atoms): from 10 s (384 k-points, light settings) to 24 s (384 k-points, spin-polarised, light settings) on 4 vCPUs (AMD EPYC), summing to 2.2 min.", "r²SCAN single point, 4 runs (spin-polarised, light settings): from 10 s (8 atoms, 384 k-points) to 28 s (16 atoms, 192 k-points) on 16 vCPUs (AMD EPYC), summing to 74 s.", "r²SCAN relaxation, 2 runs (8 atoms): 9 s (7×7×7 k-mesh, 7 steps) and 12 s (9×9×9 k-mesh, 4 steps) on 16 vCPUs (AMD EPYC).", "r²SCAN single point with band energies (8 atoms, 384 k-points, bands at 280 k-points): 12 s on 16 vCPUs (AMD EPYC).", "r²SCAN single point with density of states (8 atoms, 6×6×6 k-mesh, 12×12×12 k-mesh for the density of states): 11 s on 16 vCPUs (AMD EPYC).", "r²SCAN+SOC single point with density of states (8 atoms, 6×6×6 k-mesh, 12×12×12 k-mesh for the density of states): 29 s on 16 vCPUs (AMD EPYC).", "Together these used 48 vCPU-minutes."]}}